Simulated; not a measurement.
{"formula": "AgPuO(PO4)", "space_group": "C2/c", "property": "refractive index and optical absorption", "method": {"name": "r²SCAN by independent particles, moved to HSE06's gap, without excitons, local fields, phonons or spin–orbit coupling", "program": "dft", "known_error": "We have no test on magnets, and in our tests on 54 other crystals with direct gaps over 1.2 eV, it missed the refractive index measured below the gap by 3% on average."}, "notes": ["Spin–orbit coupling, which is left out, splits a partly filled f shell, and may change the gap and this spectrum markedly.", "The onsets share the error of HSE06's gap. We have no test on such magnets, and in our tests on four magnetic dioxides of actinides HSE06 missed the measured gap by 0.3 eV on average.", "Coordinates of k are in the reciprocal axes of the conventional cell.", "The remaining notes are on the crystal's structure and ground state.", "A partly filled 5f shell has several states in r²SCAN, and a calculation can end in one that is up to 0.1 eV per atom above the lowest, with another gap and another ranking of the magnetic orders.", "r²SCAN puts the filled 5f levels of plutonium too high and the empty ones too low, so the real gap may be much wider than r²SCAN's, as it was by 1.5 to 2 eV in our tests of three dioxides.", "r²SCAN can choose the wrong magnetic order, or give one to a crystal that really has none."], "caution": "Some of these results are doubtful; see the notes after them.", "values": {"refractive_index_at_long_wavelengths": 1.91, "electronic_permittivity": 3.63, "refractive_index_at_589_nm": 1.98, "refractive_index_at_589_nm_by_polarisation": {"perpendicular to the bc plane": 1.8, "along b": 1.89, "along c": 2.22}, "birefringence_at_long_wavelengths": 0.311, "birefringence_at_589_nm": 0.424, "abbe_number": null, "onset_of_direct_absorption_at_1_per_μm_eV": 3.11, "onset_above_band_gap_eV": 0.43, "onset_of_direct_absorption_at_10_per_μm_eV": 3.22, "direct_absorption_at_589_nm_per_μm": 0, "efficiency_of_an_ideal_solar_cell_0.5_μm_thick_by_direct_absorption_percent": 3.1}, "structure": {"cell": {"a": 7.623, "b": 8.902, "c": 7.997, "beta": 117.91}, "sites": [["Ag", "4e", 0, 0.3262, 0.25], ["Pu", "4a", 0, 0, 0], ["P", "4e", 0, 0.6663, 0.25], ["O", "4e", 0, 0.0814, 0.25], ["O", "8f", 0.0658, 0.2349, 0.6317], ["O", "8f", 0.1709, 0.4394, 0.88]], "relaxed_in": "r²SCAN", "starting_structure": "a calculated one from the Alexandria database"}, "ground_state": {"method": "r²SCAN", "program": "dft", "energy_above_hull_meV_per_atom": 35, "magnetic_order": "ferromagnetic", "kind_of_order_is_decided_in_this_method": false}, "notes_on_the_results": {"notes": ["Every transition is moved up by 1.82 eV, which makes the least direct gap 2.71 eV, as in HSE06. The band gap in HSE06 is 2.68 eV, and without phonons nothing is absorbed between the two.", "The transition across r²SCAN's least direct gap, at the zone-boundary point k = (0.5, 0.5, 0), is forbidden or nearly so: its Kane energy 2|p|²/m is under 0.01 eV. No transition at that point up to 3.0 eV higher has a mean Kane energy of 1 eV.", "Direct absorption that is under 1 per μm, but can still matter in a thick piece, begins at the least direct gap of 2.71 eV.", "Some polarisation reaches 1 per μm at 3.09 eV, and at 3.39 eV all of them do, a spread of 0.30 eV. The first polarisation lies at 3° from c and the last perpendicular to the bc plane, 86° apart.", "Up to 10 eV, the mean ε₂, smoothed by 0.1 eV, has peaks of 2.0 at 3.3 eV, 2.2 at 3.8 eV and 1.2 at 5.6 eV.", "The mean index rises by 0.0776 from 656 to 486 nm, for an Abbe number of 12.6, which doesn't count, since the crystal absorbs at or near those wavelengths.", "Sunlight (AM1.5G) offers 4.2 mA/cm² above the band gap of 2.68 eV, of which a film 500 nm thick on a mirror, with no reflection at its front, absorbs 1.4. With only the radiative loss of a perfect absorber with that gap, a film's efficiency would be 3.1%. That is as uncertain as the absorption near the edge.", "The shift exceeds the gap that it corrects, so the strength of the absorption near the edge is uncertain. Where that absorption is strong, the index is uncertain too, even at long wavelengths. In a magnet one shift for all transitions is crude, and those within an ion's own shell, which colour many such crystals, are missing. Local fields, which are strong in a molecule or a molecular ion, would lower the index most along its bonds, and can halve the birefringence. With Pu, spin–orbit coupling could lower the edge by anything from almost nothing to about 1.2 eV, and no value from this spectrum is corrected for that. If p, d or f levels of Pu form a band edge, spin–orbit coupling mixes them, which can brighten a weak or forbidden transition, though not one that parity forbids, and can shrink the spread between polarisations. r²SCAN misplaces the f levels of Pu, so the transitions from or to them are unreliable.", "The remaining notes are on the crystal's structure and ground state.", "The ground state's moments on plutonium are the spins alone, without the orbital moments that spin–orbit coupling brings. The real moments on plutonium, and their order, may be quite different, or they may vanish.", "The magnetic order is undecided, since the lowest states are too close to rank with confidence."]}, "run_times": {"this_property": ["HSE06 single point with band energies, 2 runs (16 atoms, 45 k-points, bands at 5 k-points, spin-polarised): 6.9 to 7.1 min each on 16 vCPUs (Intel Xeon).", "PBEsol+U single point, 2 runs (16 atoms, 12 k-points, spin-polarised): 17 to 29 s each on 4 vCPUs (Intel Xeon).", "PBEsol+U search for the lowest filling of the orbitals (16 atoms, 12 k-points, spin-polarised, light settings): 58 s on 4 vCPUs (Intel Xeon).", "r²SCAN single point with independent-particle optics, 2 runs (16 atoms, 180 k-points, spin-polarised): 1.9 min (1 k-point for the optics, 46 empty bands) and 4.8 min (75 empty bands, k·p interpolation between the k-points) on 16 vCPUs.", "Together these used 5.6 vCPU-hours."]}}